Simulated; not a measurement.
{"formula": "Y2Pt2In3", "space_group": "C2/m", "property": "relaxed structure and formation energy", "method": {"name": "r²SCAN", "program": "our DFT code", "known_error": "On alloys and other crystals with few anions or none in our tests, it missed measured formation enthalpies by 0.05 eV per atom and volumes by 1.5% on average. Its competing phases and elements may have used any of our builds. Put on one zero, their energies agreed within 0.13 meV per atom in nine of ten, but about one magnetic run in fifty ended in another state."}, "notes": ["A learned potential took the relaxation's first steps, and DFT finished it. No distortion of lower symmetry was looked for, except any that an order of spins or orbitals brings, so the crystal may be unstable against one.", "The values with spin–orbit coupling rest on a further run, with no atom moved. All the others leave it out. In our tests on six compounds, our DFT code and VASP differed by 0.01 eV per atom on average in the coupling's effect on the formation energy.", "The hull is built from a list of measured and predicted phases of these elements, in the same method. Most of those were relaxed by a learned potential and then loosely by DFT, which in a few left the potential's cell as it was.", "In our tests the cohesive energies of 22 transition metals missed by 0.4 eV per atom on average, and a compound carries its elements' errors in proportion.", "The states at the Fermi level are averaged over about 0.1 eV.", "A label such as In1 counts that element's sites, in the structure's order.", "The formation energy is relative to hcp Y (ferromagnetic in r²SCAN, unlike the real metal; the moments lower that metal by about 40 meV per Y atom), fcc Pt and tetragonal In.", "Our list of phases has no other structure of this formula, so none was compared."], "values": {"formation_energy_eV_per_atom": -0.914, "energy_above_hull_meV_per_atom": 76, "cohesive_energy_eV_per_atom": 4.74, "band_gap_eV": 0.0, "states_at_fermi_level_per_eV_per_atom": 0.71, "unenhanced_sommerfeld_coefficient_mJ_per_K2_per_mol_of_atoms": 1.68, "density_g_per_cm3": 9.77, "volume_Å3_per_atom": 22.15, "magnetic_order": "none", "formation_energy_with_spin_orbit_eV_per_atom": -0.902, "band_gap_with_spin_orbit_eV": 0.0, "states_at_fermi_level_with_spin_orbit_per_eV_per_atom": 0.71, "dimensions_of_bonding": 3, "is_polar": false, "nearest_neighbours_Å": {"Pt–In": 2.74, "Y–Pt": 3.0}, "neighbours": {"Y": "4 Pt (2 at 3.00, 1 at 3.01 and 1 at 3.15 Å), 8 In at 3.32 to 3.48 Å and 2 Y at 3.67 Å", "Pt": "5 In (1 at 2.74, 2 at 2.79 and 2 at 2.89 Å) and 4 Y (2 at 3.00, 1 at 3.01 and 1 at 3.15 Å)", "In1": "4 Pt at 2.79 Å, 2 In at 3.02 Å and 6 Y (4 at 3.35 and 2 at 3.39 Å)", "In2": "3 Pt (1 at 2.74 and 2 at 2.89 Å), 4 In (1 at 2.99, 1 at 3.02 and 2 at 3.28 Å) and 5 Y (2 at 3.32, 1 at 3.45 and 2 at 3.48 Å) [distorted cuboctahedron]"}, "shortest_distances_of_other_pairs_Å": {"Pt–Pt": 3.47}, "lowest_mixture_of_other_formulas": [{"formula": "YPtIn2", "space_group": "Cmcm", "share_of_atoms": 0.571, "formation_energy_eV_per_atom": -0.888, "structure_is_by_analogy": true}, {"formula": "YPtIn", "space_group": "P-62m", "share_of_atoms": 0.429, "formation_energy_eV_per_atom": -1.126, "structure_is_from": "the Materials Project"}], "energy_above_that_mixture_meV_per_atom": 76}, "structure": {"cell": {"a": 10.421, "b": 4.369, "c": 7.367, "beta": 112.42}, "sites": [["Y", "4i", 0.3512, 0, 0.2049], ["Pt", "4i", 0.3464, 0, 0.7939], ["In", "2a", 0, 0, 0], ["In", "4i", 0.123, 0, 0.4427]], "relaxed_in": "r²SCAN", "before_relaxation": {"source": "a calculated one from the Alexandria database", "space_group": "C2/m", "cell": {"a": 10.417, "b": 4.381, "c": 7.461, "beta": 111.86}, "sites": [["Y", "4i", 0.3514, 0, 0.2031], ["Pt", "4i", 0.3443, 0, 0.7931], ["In", "2a", 0, 0, 0], ["In", "4i", 0.1228, 0, 0.4423]]}}, "notes_on_the_results": {"notes": ["No lower state came from starting with parallel or opposed spins."]}, "run_times": {"relaxation_and_ground_state": ["The learned potential PET-MAD, first guess at the structure, which DFT may not use (7 atoms): 12 s on 4 vCPUs (AMD EPYC).", "Our DFT code, r²SCAN single point, 9 runs (7 atoms): from 10 s (192 k-points, light settings) to 22 s (240 k-points, spin-polarised, light settings) on 4 vCPUs (AMD EPYC), summing to 2.4 min.", "Our DFT code, r²SCAN single point, 5 runs: from 10 s (7 atoms, 576 k-points) to 18 s (14 atoms, 96 k-points, spin-polarised, light settings) on 16 vCPUs (AMD EPYC), summing to 76 s.", "Our DFT code, r²SCAN relaxation (7 atoms, 240 k-points, 7 steps): 14 s on 16 vCPUs (AMD EPYC).", "Our DFT code, r²SCAN single point with band energies (7 atoms, 288 k-points, bands at 424 k-points): 22 s on 16 vCPUs (AMD EPYC).", "Our DFT code, r²SCAN single point with density of states (7 atoms, 135 k-points, 1,080-point k-mesh for the density of states): 11 s on 16 vCPUs (AMD EPYC).", "Our DFT code, r²SCAN+SOC single point with density of states (7 atoms, 135 k-points, 1,080-point k-mesh for the density of states): 24 s on 16 vCPUs (AMD EPYC).", "Together these used 50 vCPU-minutes."]}}